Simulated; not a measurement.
{"material": "amorphous B₀.₉Al₀.₁O₁.₂₉N₀.₁₄ on GaN", "family": "amorphous insulators on GaN and silicon carbide", "design": {"channel": "GaN", "host": "B", "guest": "Al", "share": 0.1, "nitrogen": 0.1}, "what": "one cell of amorphous B₀.₉Al₀.₁O₁.₂₉N₀.₁₄", "formula": "Al6B50N8O72", "method": "Quenched from the melt with the learned potential PET-MAD, which also gave the vibrations, and relaxed with its cell in r²SCAN (our DFT code). The gap with vibrations is from one snapshot, so its difference from the gap at rest is noisy. A gap is at Γ. It passes over one filled level for every 20 anions, and up to as many empty ones that are spread over fewer than ten atoms. The optical permittivity is from r²SCAN in VASP.", "check_against_measurements": {"summary": "Barriers for holes were compared with 18 photoemission values from three groups, mostly of simple oxides on GaN. A change of insulator within one group's values was 0.63 eV off, against 1.03 eV for predicting no change, but among the metal oxides alone it was hardly better than predicting no change. Barriers for electrons failed the same check (1.6 eV off, no better than no change), and oxynitrides, the interface's own dipole and the other properties are unchecked.", "properties": {"barrier for holes": {"bar": "missed, with an error in a change of 0.63 eV, where 0.5 was allowed and predicting no change gives 1.03", "least_change_taken_as_resolved": "0.65 eV"}}, "failed": {"barrier for electrons": "an error in a change of 1.63 eV, against a bar of 0.50 and 1.60 for predicting no change"}}, "known_limit": "Against 12 measured cases on GaN and SiC, ten of this method's conduction edges were within about 0.8 eV, as often high as low. MgO's was about 3 eV too low, and that of an oxide of Al and Ti 1.5 eV too high. So a change in the barrier for electrons between insulators was no better than predicting none.", "caveats": ["By our own rule, a cell is partly crystallised if its cations' strongest Bragg peak is over half a perfect crystal's. Glassy ones have 0.15 to 0.4 of it, and some lie between.", "The hybrid's gaps of these glasses can miss those of real films by about 2 eV either way. Silica's is 9.9 eV against a measured 8.9 (Afanas'ev and Stesmans, 2000), and MgO's barriers on GaN are 2.3 eV for holes and 0.1 for electrons, against a measured 1.2 and 2.8 (Supardan and colleagues, 2019)."], "quench_ps": 14.1, "partly_crystallised": false, "density_g_cm3": 1.721, "optical_permittivity_zz": 2.144, "gap_ev": {"r2scan": 5.572, "hse06": 6.495, "dielectric_dependent_pbe0": 9.191, "dielectric_dependent_pbe0_with_vibrations": 8.934}, "cations": {"Al": {"anions_around": 4.333, "median_bond_angstrom": 1.777}, "B": {"anions_around": 2.98, "median_bond_angstrom": 1.374}}, "largest_force_left_ev_angstrom": 0.028, "structure_from_learned_potential": {"lattice_angstrom": [[12.432, 0.0, 0.0], [0.0, 12.432, 0.0], [0.0, 0.0, 12.432]], "sites_fractional": [["O", 0.2738, 0.6201, 0.5775], ["O", 0.1004, 0.212, 0.0006], ["B", 0.811, 0.6314, 0.8265], ["O", 0.0666, 0.0084, 0.9273], ["O", 0.0277, 0.1454, 0.5802], ["B", 0.2384, 0.7299, 0.1412], ["O", 0.5333, 0.544, 0.9168], ["B", 0.3649, 0.9632, 0.8512], ["B", 0.641, 0.4473, 0.1174], ["O", 0.9363, 0.9325, 0.0457], ["N", 0.0511, 0.2403, 0.1914], ["B", 0.1891, 0.6431, 0.3188], ["B", 0.79, 0.0143, 0.7141], ["B", 0.9645, 0.9143, 0.4636], ["O", 0.8234, 0.1131, 0.443], ["O", 0.1469, 0.0849, 0.4339], ["B", 0.6238, 0.6061, 0.8835], ["B", 0.2175, 0.167, 0.4091], ["O", 0.5466, 0.7115, 0.4971], ["B", 0.1563, 0.4763, 0.9178], ["N", 0.3281, 0.7808, 0.0908], ["O", 0.7729, 0.3551, 0.7302], ["B", 0.6444, 0.5394, 0.2896], ["O", 0.3754, 0.3253, 0.6543], ["B", 0.1534, 0.999, 0.1748], ["O", 0.3862, 0.6816, 0.932], ["O", 0.1221, 0.9137, 0.2338], ["N", 0.1792, 0.2516, 0.479], ["O", 0.7422, 0.4224, 0.0795], ["B", 0.2591, 0.0754, 0.7305], ["O", 0.4117, 0.3805, 0.835], ["O", 0.8396, 0.3636, 0.9175], ["O", 0.212, 0.4428, 0.5294], ["Al", 0.3641, 0.5035, 0.3518], ["O", 0.4493, 0.0347, 0.8524], ["O", 0.2865, 0.9767, 0.7765], ["B", 0.1126, 0.6314, 0.0193], ["B", 0.4849, 0.6494, 0.9078], ["B", 0.0385, 0.5933, 0.4191], ["B", 0.5139, 0.7321, 0.5999], ["O", 0.1778, 0.5423, 0.0039], ["B", 0.5183, 0.0973, 0.9126], ["O", 0.2789, 0.0827, 0.9849], ["B", 0.3229, 0.0496, 0.0774], ["B", 0.3842, 0.4084, 0.7245], ["O", 0.6114, 0.627, 0.3455], ["B", 0.4279, 0.8132, 0.1389], ["B", 0.7964, 0.1327, 0.5515], ["B", 0.2041, 0.5576, 0.5136], ["O", 0.2979, 0.0982, 0.6296], ["B", 0.7519, 0.3825, 0.9802], ["O", 0.5358, 0.9473, 0.3784], ["B", 0.7662, 0.3548, 0.8326], ["B", 0.5381, 0.6252, 0.4289], ["Al", 0.5217, 0.3403, 0.9395], ["O", 0.9043, 0.5739, 0.825], ["Al", 0.5438, 0.9592, 0.0627], ["O", 0.5649, 0.8145, 0.6529], ["O", 0.7437, 0.0114, 0.309], ["O", 0.5089, 0.8232, 0.065], ["O", 0.0947, 0.591, 0.5111], ["O", 0.9326, 0.878, 0.2322], ["O", 0.0154, 0.3872, 0.3313], ["O", 0.6986, 0.4549, 0.3315], ["O", 0.5554, 0.3858, 0.0832], ["N", 0.7698, 0.0496, 0.8185], ["B", 0.3595, 0.5999, 0.6395], ["B", 0.9294, 0.437, 0.3882], ["B", 0.6338, 0.8963, 0.6256], ["Al", 0.1617, 0.1146, 0.9151], ["O", 0.2475, 0.578, 0.3894], ["O", 0.3599, 0.8713, 0.9127], ["B", 0.1083, 0.1609, 0.5107], ["B", 0.0222, 0.994, 0.0207], ["O", 0.4429, 0.8452, 0.2453], ["O", 0.4718, 0.1702, 0.5929], ["O", 0.4634, 0.5467, 0.4381], ["O", 0.7746, 0.9225, 0.1396], ["O", 0.9397, 0.5429, 0.4114], ["O", 0.3782, 0.3664, 0.0108], ["B", 0.5202, 0.9744, 0.4829], ["O", 0.5098, 0.2034, 0.9218], ["N", 0.6132, 0.0373, 0.9615], ["O", 0.0694, 0.057, 0.1154], ["O", 0.0663, 0.4876, 0.858], ["B", 0.7651, 0.8175, 0.7393], ["B", 0.7406, 0.4198, 0.4283], ["Al", 0.4215, 0.3947, 0.1441], ["B", 0.3321, 0.3858, 0.9144], ["O", 0.1439, 0.7114, 0.0854], ["O", 0.3122, 0.3624, 0.3859], ["O", 0.6096, 0.9696, 0.5477], ["O", 0.2303, 0.4023, 0.8853], ["B", 0.2289, 0.3538, 0.4741], ["O", 0.4217, 0.0055, 0.518], ["O", 0.3666, 0.512, 0.7077], ["B", 0.9621, 0.0546, 0.5936], ["O", 0.6005, 0.9501, 0.2015], ["B", 0.9943, 0.5675, 0.8828], ["O", 0.4291, 0.0323, 0.0909], ["O", 0.0348, 0.867, 0.393], ["B", 0.3608, 0.7832, 0.9751], ["O", 0.8444, 0.3775, 0.4154], ["O", 0.3865, 0.5038, 0.217], ["O", 0.6881, 0.4195, 0.5204], ["O", 0.6667, 0.3586, 0.9057], ["N", 0.7983, 0.7325, 0.7844], ["O", 0.8586, 0.9238, 0.4318], ["B", 0.8852, 0.9109, 0.1397], ["O", 0.2461, 0.7006, 0.2469], ["B", 0.3414, 0.2727, 0.3158], ["O", 0.5758, 0.7061, 0.8739], ["B", 0.5207, 0.9126, 0.2792], ["B", 0.3965, 0.0908, 0.5835], ["N", 0.734, 0.908, 0.6845], ["O", 0.7194, 0.202, 0.571], ["B", 0.4707, 0.2682, 0.6436], ["B", 0.8097, 0.0154, 0.3972], ["O", 0.1933, 0.143, 0.7826], ["N", 0.8548, 0.07, 0.6329], ["O", 0.6245, 0.5337, 0.1809], ["O", 0.3011, 0.1731, 0.3409], ["O", 0.7244, 0.5717, 0.8705], ["O", 0.2562, 0.026, 0.1665], ["O", 0.4401, 0.6738, 0.6552], ["O", 0.5598, 0.3162, 0.6804], ["O", 0.0025, 0.9574, 0.5566], ["B", 0.029, 0.8843, 0.2849], ["B", 0.6982, 0.0391, 0.8933], ["O", 0.0171, 0.6393, 0.9649], ["B", 0.0294, 0.3119, 0.261], ["B", 0.7124, 0.9589, 0.2217], ["Al", 0.6868, 0.3244, 0.6234], ["O", 0.0799, 0.6415, 0.3271], ["B", 0.0752, 0.1836, 0.0989], ["O", 0.402, 0.2865, 0.2302]]}, "structure_after_r2scan": {"lattice_angstrom": [[12.97, -0.579, -0.02], [-0.579, 11.924, -0.27], [-0.02, -0.27, 12.302]], "sites_fractional": [["O", 0.2631, 0.6429, 0.5632], ["O", 0.1808, 0.1923, 0.0058], ["B", 0.8089, 0.6288, 0.8424], ["O", 0.0776, 0.9981, 0.92], ["O", 0.0173, 0.1488, 0.593], ["B", 0.2634, 0.7447, 0.1318], ["O", 0.5285, 0.5105, 0.8979], ["B", 0.3774, 0.957, 0.8724], ["B", 0.5908, 0.3807, 0.1618], ["O", 0.9281, 0.9564, 0.0309], ["N", 0.0949, 0.2548, 0.1742], ["B", 0.1965, 0.6691, 0.3062], ["B", 0.7872, 0.0209, 0.7401], ["B", 0.9337, 0.9279, 0.454], ["O", 0.8043, 0.1478, 0.4764], ["O", 0.1424, 0.0672, 0.4679], ["B", 0.6216, 0.5839, 0.872], ["B", 0.203, 0.1553, 0.4243], ["O", 0.561, 0.6686, 0.5183], ["B", 0.145, 0.4826, 0.9072], ["N", 0.3581, 0.7743, 0.0781], ["O", 0.7683, 0.3569, 0.7732], ["B", 0.6282, 0.4242, 0.3569], ["O", 0.4034, 0.376, 0.608], ["B", 0.1482, 0.9861, 0.1673], ["O", 0.3959, 0.6504, 0.9244], ["O", 0.1034, 0.9163, 0.2388], ["N", 0.1682, 0.25, 0.4862], ["O", 0.6914, 0.3713, 0.1292], ["B", 0.3103, 0.0763, 0.7279], ["O", 0.3685, 0.3716, 0.7957], ["O", 0.809, 0.3563, 0.9722], ["O", 0.1897, 0.4565, 0.5102], ["Al", 0.3397, 0.5092, 0.3302], ["O", 0.4814, 0.0066, 0.9066], ["O", 0.3535, 0.9865, 0.7677], ["B", 0.1274, 0.6542, 0.0084], ["B", 0.4853, 0.621, 0.8913], ["B", 0.0425, 0.6203, 0.3952], ["B", 0.5142, 0.7159, 0.6058], ["O", 0.1824, 0.5627, 0.9849], ["B", 0.5277, 0.1181, 0.9178], ["O", 0.3009, 0.011, 0.9616], ["B", 0.3296, 0.0142, 0.0733], ["B", 0.3601, 0.4228, 0.6967], ["O", 0.6164, 0.511, 0.429], ["B", 0.4569, 0.8162, 0.1247], ["B", 0.7828, 0.1382, 0.5887], ["B", 0.1923, 0.5759, 0.4951], ["O", 0.3473, 0.1225, 0.6334], ["B", 0.7161, 0.358, 0.024], ["O", 0.5602, 0.9572, 0.3776], ["B", 0.7505, 0.3572, 0.8752], ["B", 0.5344, 0.5728, 0.4539], ["Al", 0.5028, 0.3538, 0.934], ["O", 0.8944, 0.573, 0.8539], ["Al", 0.5441, 0.9875, 0.0487], ["O", 0.5638, 0.8088, 0.6574], ["O", 0.7489, 0.074, 0.3051], ["O", 0.5323, 0.84, 0.05], ["O", 0.0906, 0.6105, 0.4902], ["O", 0.9182, 0.8998, 0.2152], ["O", 0.0334, 0.4174, 0.2923], ["O", 0.7022, 0.3542, 0.3685], ["O", 0.5123, 0.3693, 0.0859], ["N", 0.7739, 0.0666, 0.8445], ["B", 0.3334, 0.6096, 0.6317], ["B", 0.9476, 0.4499, 0.3553], ["B", 0.6408, 0.89, 0.6366], ["Al", 0.1952, 0.0828, 0.9071], ["O", 0.2382, 0.5925, 0.3722], ["O", 0.368, 0.8377, 0.8846], ["B", 0.1007, 0.1564, 0.5289], ["B", 0.0254, 0.9974, 0.0105], ["O", 0.4737, 0.8452, 0.2351], ["O", 0.491, 0.2177, 0.5499], ["O", 0.4379, 0.5418, 0.4201], ["O", 0.7794, 0.9797, 0.1328], ["O", 0.9463, 0.5623, 0.3753], ["O", 0.3614, 0.3732, 0.9778], ["B", 0.5506, 0.9793, 0.4867], ["O", 0.4849, 0.2099, 0.8913], ["N", 0.6242, 0.1073, 0.9835], ["O", 0.0806, 0.0563, 0.1106], ["O", 0.0492, 0.4872, 0.8629], ["B", 0.7615, 0.8153, 0.7605], ["B", 0.7852, 0.3701, 0.4412], ["Al", 0.3777, 0.3859, 0.1226], ["B", 0.3054, 0.3835, 0.8844], ["O", 0.1699, 0.7383, 0.0757], ["O", 0.2766, 0.3636, 0.3648], ["O", 0.6326, 0.9573, 0.5506], ["O", 0.2048, 0.4002, 0.8744], ["B", 0.2075, 0.3601, 0.4616], ["O", 0.4643, 0.0204, 0.5276], ["O", 0.3116, 0.5175, 0.6955], ["B", 0.9445, 0.0566, 0.6049], ["O", 0.61, 0.9883, 0.1955], ["B", 0.991, 0.5745, 0.8924], ["O", 0.4271, 0.0297, 0.1074], ["O", 0.9948, 0.8698, 0.3847], ["B", 0.3749, 0.7619, 0.9592], ["O", 0.8798, 0.3683, 0.3863], ["O", 0.3541, 0.5047, 0.1934], ["O", 0.7784, 0.3863, 0.5473], ["O", 0.648, 0.3537, 0.933], ["N", 0.8014, 0.7329, 0.8013], ["O", 0.8452, 0.9638, 0.4115], ["B", 0.8776, 0.9462, 0.1282], ["O", 0.2633, 0.7262, 0.2401], ["B", 0.2964, 0.2642, 0.2981], ["O", 0.5749, 0.6807, 0.8573], ["B", 0.5436, 0.9292, 0.2728], ["B", 0.4346, 0.119, 0.5722], ["N", 0.73, 0.9062, 0.7093], ["O", 0.6993, 0.182, 0.6287], ["B", 0.492, 0.3193, 0.609], ["B", 0.8005, 0.0618, 0.4012], ["O", 0.2311, 0.1222, 0.78], ["N", 0.8481, 0.077, 0.6544], ["O", 0.565, 0.408, 0.2648], ["O", 0.2683, 0.1602, 0.3391], ["O", 0.7183, 0.5603, 0.875], ["O", 0.2491, 0.9964, 0.1469], ["O", 0.4267, 0.6693, 0.6521], ["O", 0.5768, 0.3664, 0.6614], ["O", 0.9659, 0.9541, 0.5577], ["B", 0.0044, 0.8933, 0.2777], ["B", 0.7038, 0.0836, 0.9159], ["O", 0.0314, 0.6598, 0.9641], ["B", 0.0597, 0.3328, 0.2329], ["B", 0.7176, 0.0139, 0.2149], ["Al", 0.703, 0.3263, 0.6494], ["O", 0.0927, 0.6763, 0.3108], ["B", 0.1243, 0.1802, 0.0938], ["O", 0.3391, 0.2726, 0.2013]]}, "run_times": ["r²SCAN and HSE06 on the channel's crystal in our DFT code (4 atoms): 11 s on 16 vCPUs (Intel Xeon).", "melt, quench and vibrations of the glass with PET-MAD, 6 runs (136 atoms): 2,323 to 4,282 s each on 4 vCPUs (AMD EPYC).", "r²SCAN relaxation of the glass in our DFT code, 6 runs (136 atoms): 368 to 772 s each on 16 vCPUs (Intel Xeon).", "levels of the glass in our DFT code, once with HSE06 and twice with dielectric-dependent PBE0, 6 runs (136 atoms): 414 to 582 s each on 16 vCPUs (Intel Xeon).", "melt and quench of the insulator on the channel with PET-MAD, 10 runs (320 atoms): 1,264 to 1,703 s each on 16 vCPUs (AMD EPYC, Intel Xeon).", "r²SCAN relaxation of the stack in our DFT code, 10 runs (410 atoms): 531 to 2,457 s each on 16 vCPUs (Intel Xeon)."]}